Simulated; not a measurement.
{"formula": "La2Te", "space_group": "I4/mmm", "property": "surface energy and work function", "of": {"face": "(0 0 1)", "termination": "La, with Te at 0.74 Å beneath it as cut"}, "method": {"name": "r²SCAN+rVV10 on a slab", "program": "dft", "known_error": "In our r²SCAN tests, work functions were 0.2 eV too low on average and up to 0.7 (37 faces of 16 crystals), and five elements' mean surface energies within 21% of measurement; compounds' are untested."}, "notes": ["The surface stress is rough: in our test on one face of a metal, it went from 0.8 to 1.9 N/m with the mesh and the thickness.", "The cut breaks 19.1 La–La (4.14 Å) and 9.5 La–Te (3.32 Å) bonds per nm², for the two new faces together.", "The slab is bare and stoichiometric. A learned potential (PET-OMat) chose its cut and starting positions, from which r²SCAN+rVV10 relaxed it. A reconstruction may have been missed, and no other thickness was tried.", "The values leave out spin–orbit coupling."], "structure": {"cell": {"a": 4.581, "c": 18.156}, "sites": [["La", "4c", 0, 0.5, 0], ["La", "4e", 0, 0, 0.1791], ["Te", "4e", 0, 0, 0.3617]], "relaxed_in": "r²SCAN+rVV10", "starting_structure": "a calculated one from the Alexandria database", "slab": {"atoms": 12, "thickness_A": 18.2, "surface_cell": {"a": 4.58, "b": 4.58, "gamma": 90.0}}}, "values": {"surface_energy_J_per_m2": 0.91, "work_function_eV": 2.26, "tensile_surface_stress_averaged_over_directions_N_per_m": -1.0, "outer_atoms_move_out_from_slab_middle_A": {"La": -0.33}}, "ground_state": {"method": "r²SCAN+rVV10", "program": "dft", "energy_above_hull_meV_per_atom": 0, "magnetic_order": "none"}, "run_times": {"this_property": ["The learned potential PET-OMat, first guess at the structure, which DFT may not use (6 atoms): 8 s on 4 vCPUs (Intel Xeon).", "The learned potential PET-OMat, screening and relaxations of candidate slabs, 3 runs (at most 96 atoms): from 28 s (1 face) to 1.9 min (12 faces) on 16 vCPUs (AMD EPYC), summing to 3.0 min.", "r²SCAN+rVV10 relaxation in a fixed cell, 2 runs (cell with vacuum): 43 s (12 atoms, 64 k-points, 5 steps) and 4.2 min (18 atoms, 32 k-points, 6 steps) on 4 vCPUs (AMD EPYC).", "r²SCAN+rVV10 relaxation in a fixed cell, 4 runs (cell with vacuum): from 2.5 min (18 atoms, 32 k-points, 5 steps) to 3.6 min (36 atoms, 16 k-points, 6 steps) on 16 vCPUs (Intel Xeon), summing to 12 min.", "r²SCAN+rVV10 single point, 5 runs: from 52 s (12 atoms, 144 k-points, cell with vacuum) to 6.4 min (18 atoms, 72 k-points, cell with vacuum) on 4 vCPUs, summing to 15 min.", "r²SCAN+rVV10 single point, 6 runs: from 38 s (12 atoms, 648 k-points) to 2.6 min (36 atoms, 36 k-points, cell with vacuum) on 16 vCPUs (Intel Xeon), summing to 7.7 min.", "Together these used 7.5 vCPU-hours.", "These runs were for 6 cuts of its faces together."]}}